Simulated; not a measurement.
{"formula": "NbAs2", "space_group": "C2/m", "property": "vacancy", "of": {"defect": "As vacancy", "site": ["As", "4i", 0.1406, 0, 0.5286], "charge": 0}, "method": {"name": "r²SCAN supercell, relaxed in a fixed cell", "program": "dft", "known_error": "In 25 pure metals the vacancy's energy was 0.3 eV from the measured one on average and up to 1.1 eV off; no alloy or metallic compound was checked, and of magnetic compounds only two oxides, whose O vacancies were 0.3 and 0.9 eV too high."}, "notes": ["It is in a supercell of 48 atoms that repeats every 9.4 Å.", "In the compound the chemical potential of As is at most its element's, and wherever it is lower, the vacancy costs less by as much.", "An element's sites are numbered in the order in which the structure lists them."], "structure": {"cell": {"a": 9.375, "b": 3.416, "c": 7.841, "beta": 119.47}, "sites": [["Nb", "4i", 0.1573, 0, 0.1966], ["As", "4i", 0.1406, 0, 0.5286], ["As", "4i", 0.4052, 0, 0.1051]], "relaxed_in": "r²SCAN", "starting_structure": "a measured one from the Crystallography Open Database"}, "values": {"formation_energy_with_its_atom_put_in_its_element_eV": 2.75, "the_same_with_no_atom_moved_eV": 2.88, "element_as": "black As (space group Cmce, not its usual form)", "change_of_net_moment_muB": 0.0}, "ground_state": {"method": "r²SCAN", "program": "dft", "energy_above_hull_meV_per_atom": 0, "magnetic_order": "none"}, "notes_on_the_results": {"notes": ["Of the sites that DFT relaxed, the cheapest is As1.", "Relaxing moves the nearest atoms: 3 As by 0.05 to 0.15 Å inwards; 3 Nb by 0.02 Å outwards on average.", "A learned potential (PET-OMat) gave DFT its first guesses, and found no other low minimum by pushing the atoms around this vacancy. Also relaxed: As2, 0.13 eV higher (its largest move is As's 0.14 Å)."]}, "run_times": {"this_property": ["The learned potential PET-OMat, relaxations of a supercell with a vacancy (47 atoms, 2 defect positions): 30 s on 16 vCPUs (AMD EPYC).", "r²SCAN relaxation in a fixed cell, 3 runs (18 k-points, 5 steps): from 47 s (48 atoms) to 64 s (47 atoms) on 16 vCPUs (Intel Xeon), summing to 2.8 min.", "r²SCAN single point, 9 runs: from 32 s (6 atoms, 1,440 k-points) to 3.0 min (47 atoms, 180 k-points) on 16 vCPUs, summing to 13 min.", "r²SCAN single point (6 atoms, 144 k-points): 10 s on 4 vCPUs (Intel Xeon).", "Together these used 4.4 vCPU-hours.", "Its runs, timed or not, include those on the perfect crystal, but not any shared ones behind its element's energy."]}}